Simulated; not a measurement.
{"formula": "La2WO6", "space_group": "Pmn2_1", "property": "piezoelectric response", "method": {"name": "r²SCAN, from the Berry phases and stresses of strained cells, the Born charges and the vibrations at Γ, at 0 K", "program": "dft", "known_error": "In our tests of r²SCAN on three crystals like wurtzite, d₃₃ was 2 to 20% from the measured one, and a soft crystal's coefficients, or those whose electrons' and atoms' parts largely cancel, can be much further off."}, "notes": ["The coefficients are the independent ones of one domain, in Voigt's notation, with x along a and y in the plane of a and b. e is for a held strain, and d for a free crystal.", "The values leave out spin–orbit coupling.", "The remaining notes are on the crystal's structure and ground state.", "A real form can lie above another if it is made at high pressure or temperature. DFT can also misrank two forms, as r²SCAN puts rutile above anatase, and hcp Co above bcc.", "In a wide-gap oxide of Ti, V, Nb, Ta, Mo or W, the gap in r²SCAN is typically 0 to 15% below the measured edge of absorption, by our tests."], "values": {"largest_longitudinal_e_C_per_m2": 0.35, "largest_longitudinal_d_pC_per_N": 2.5, "largest_shear_d_pC_per_N": 4.7, "size_of_hydrostatic_d_pC_per_N": 2.1, "largest_longitudinal_g_mV_m_per_N": 11.2, "largest_thickness_coupling_k2_percent": 0.3, "largest_shear_thickness_coupling_k2_percent": 0.6, "largest_clamped_film_e31f_C_per_m2": 0.51, "largest_harvesting_figure_GPa": 1.2, "e_C_per_m2": {"e15": 0.23, "e24": -0.1, "e31": 0.48, "e32": 0.41, "e33": -0.08}, "d_pC_per_N": {"d15": 3.9, "d24": -2.2, "d31": 2.5, "d32": 2.1, "d33": -2.5}, "elastic_constants_GPa": {"C11": 196, "C12": 97.6, "C13": 85.3, "C22": 204, "C23": 100, "C33": 199, "C44": 43.8, "C55": 59.9, "C66": 41.0}}, "structure": {"cell": {"a": 16.578, "b": 8.89, "c": 5.529}, "sites": [["La", "2a", 0, 0.0371, 0], ["La", "2a", 0, 0.7106, 0.4158], ["La", "4b", 0.1598, 0.0059, 0.5065], ["La", "4b", 0.1811, 0.3411, 0.0371], ["W", "2a", 0, 0.2492, 0.5205], ["W", "4b", 0.1682, 0.7299, 0.989], ["O", "2a", 0, 0.0077, 0.5414], ["O", "2a", 0, 0.4482, 0.5373], ["O", "4b", 0.0794, 0.2117, 0.2743], ["O", "4b", 0.0837, 0.2139, 0.7565], ["O", "4b", 0.0957, 0.874, 0.17], ["O", "4b", 0.0996, 0.7709, 0.7283], ["O", "4b", 0.1108, 0.5828, 0.1494], ["O", "4b", 0.2296, 0.572, 0.8593], ["O", "4b", 0.2416, 0.798, 0.231], ["O", "4b", 0.2449, 0.8608, 0.7701]], "relaxed_in": "r²SCAN", "starting_structure": "a measured one from the Crystallography Open Database"}, "ground_state": {"method": "r²SCAN", "program": "dft", "energy_above_hull_meV_per_atom": 7, "magnetic_order": "none"}, "notes_on_the_results": {"notes": ["The longitudinal e is largest in size along (x, y, z) = (0.83, 0.00, 0.56), at +0.35 C/m². Of that, −0.05 comes from the electrons with the atoms held, and +0.40 from the atoms' shifts, to which the vibration at 134 cm⁻¹ (45% La, 29% O and 26% W, by kinetic energy) gives +0.31.", "A plate's most nearly longitudinal thickness vibration has a coupling k² of up to 0.3%, with the plate's normal along (x, y, z) = (0.84, 0.00, 0.54). Along it, the static permittivity with the cell held is 22.7, and the stiffness against stretching is 200 GPa. A shear thickness vibration's k² is up to 0.6%, with the normal along (x, y, z) = (0.52, 0.00, 0.85). Its motion is along (x, y, z) = (0.85, 0.00, −0.53), with an e of 0.26 C/m² in size and a stiffness at zero field of 56.8 GPa. The static permittivity along that normal is 24.0.", "In a film that its substrate holds in the plane, the transverse coefficient e₃₁,f, which is the charge on its faces for a stretch in the plane, is up to 0.51 C/m² in size, with the film's normal along c. With that normal, e₃₁,f is +0.51 C/m² for a stretch along (x, y, z) = (1.00, 0.00, 0.00), against +0.45 for one across that. Of the +0.51, −0.11 comes from the electrons with the atoms held, and +0.62 from the atoms' shifts, to which the vibration at 134 cm⁻¹ (45% La, 29% O and 26% W, by kinetic energy) gives +0.43. The harvesting figure e₃₁,f²/ε is up to 1.2 GPa, with the normal along c, where the film's relative permittivity is 24.9.", "In size, the largest longitudinal d is 2.5 pC/N, along c. The largest voltage coefficient g of a plate with electrodes on its faces, which is d over the free crystal's permittivity, both along its normal, is 11.2 mV m/N, along c. The largest shear coefficient of any cut is 4.7 pC/N in size, with the field along (x, y, z) = (0.51, 0.00, 0.86), and the shear in a plane that contains the field. The hydrostatic coefficient, which is the polarisation that an equal pressure on all sides gives, is 2.1 pC/N in size. For a field along the polar axis, in whichever sense gives the larger result, the least of the three principal strain coefficients is −2.5 pC/N.", "The remaining notes are on the crystal's structure and ground state.", "The crystal lies 7 meV per atom above another structure of this formula, one from the Materials Project in space group P2_12_12_1."]}, "run_times": {"this_property": ["r²SCAN DFPT Γ-point phonons, permittivity and Born charges with their ground state (54 atoms, 12 k-points, further k-points of its own for the field's response): 8.0 min on 16 vCPUs (AMD EPYC).", "r²SCAN single point with Berry-phase polarisation, 7 runs (54 atoms, 30 k-points): 2.7 to 3.7 min each on 16 vCPUs (AMD EPYC), summing to 23 min.", "Together these used 8.2 vCPU-hours."]}}